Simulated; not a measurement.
{"formula": "Ti5CrSb2", "space_group": "I4/mcm", "property": "relaxed structure and formation energy", "method": {"name": "r²SCAN", "program": "dft", "known_error": "On magnetic metals in our tests, it missed measured formation enthalpies by 0.08 eV per atom and volumes by 2% on average. Its competing phases and elements may have used any of our builds. Put on one zero, their energies agreed within 0.13 meV per atom in nine of ten, but about one magnetic run in fifty ended in another state."}, "notes": ["A learned potential took the relaxation's first steps, and DFT finished it. No distortion of lower symmetry was looked for, except any that an order of spins or orbitals brings, so the crystal may be unstable against one.", "The values with spin–orbit coupling rest on a further run, with no atom moved and the spins started along c. All the others leave it out.", "The hull is built from a list of measured and predicted phases of these elements, in the same method. Most of those were relaxed by a learned potential and then loosely by DFT, which in a few left the potential's cell as it was.", "In our tests the cohesive energies of 22 transition metals missed by 0.4 eV per atom on average, and a compound carries its elements' errors in proportion.", "The states at the Fermi level are averaged over about 0.1 eV.", "A label such as Ti1 counts that element's sites, in the structure's order.", "Our list of phases has no other structure of this formula, so none was compared.", "r²SCAN puts the magnetic metals Cr, Fe and Co too low in energy beside many of their compounds, so one that has been made can seem unstable, most of all where that element is among its competing phases. In our tests, the formation energies of CoSb, Co₂P, Zr₂Co, HfCo₂, FeGe, FeSi and Cr₃Si lay about 0.1 to 0.2 eV per atom above measured ones, but those of Pt's alloys with Cr or Fe (CrPt₃, FePt, FePt₃ and Fe₃Pt) lay about as far below.", "r²SCAN can give a metal moments that are too large, or that the real one lacks, and can choose the wrong order."], "caution": "Some of these results are doubtful; see the notes after them.", "values": {"formation_energy_eV_per_atom": -0.385, "energy_above_hull_meV_per_atom": 44, "cohesive_energy_eV_per_atom": 4.38, "band_gap_eV": 0.0, "states_at_fermi_level_per_eV_per_atom": 0.73, "unenhanced_sommerfeld_coefficient_mJ_per_K2_per_mol_of_atoms": 1.73, "density_g_per_cm3": 6.26, "volume_Å3_per_atom": 17.73, "magnetic_order": "antiferromagnetic", "kind_of_order_is_decided_in_this_method": true, "net_moment_μB_per_formula_unit": 0.0, "formation_energy_with_spin_orbit_eV_per_atom": -0.384, "band_gap_with_spin_orbit_eV": 0.0, "states_at_fermi_level_with_spin_orbit_per_eV_per_atom": 0.73, "dimensions_of_bonding": 3, "is_polar": false, "nearest_neighbours_Å": {"Cr–Cr": 2.58, "Ti–Ti": 2.58, "Ti–Cr": 2.65, "Ti–Sb": 2.74}, "neighbours": {"Ti1": "10 Ti (2 at 2.58 and 8 at 3.41 Å) and 4 Sb at 2.74 Å", "Ti2": "2 Cr at 2.65 Å, 4 Sb (1 at 2.81, 1 at 2.82 and 2 at 3.06 Å) and 9 Ti at 3.01 to 3.41 Å", "Cr": "2 Cr at 2.58 Å and 8 Ti at 2.65 Å", "Sb": "10 Ti at 2.74 to 3.06 Å"}, "shortest_distances_of_other_pairs_Å": {"Sb–Sb": 3.66}, "lowest_mixture_of_other_formulas": [{"formula": "Ti3Sb", "space_group": "Pm-3n", "share_of_atoms": 0.5, "formation_energy_eV_per_atom": -0.444, "structure_is_from": "the Materials Project"}, {"formula": "Ti2Sb", "space_group": "Cmce", "share_of_atoms": 0.375, "formation_energy_eV_per_atom": -0.551, "structure_is_from": "our own calculations"}, {"formula": "Cr", "share_of_atoms": 0.125}], "energy_above_that_mixture_meV_per_atom": 44}, "structure": {"cell": {"a": 10.478, "c": 5.167}, "sites": [["Ti", "4b", 0, 0.5, 0.25], ["Ti", "16k", 0.0733, 0.208, 0], ["Cr", "4a", 0, 0, 0.25], ["Sb", "8h", 0.1627, 0.6627, 0]], "relaxed_in": "r²SCAN", "before_relaxation": {"source": "a calculated one, made by putting other elements into a structure from the Materials Project or the Crystallography Open Database and relaxing it with the learned potential PET-OMat", "space_group": "I4/mcm", "cell": {"a": 10.504, "c": 5.19}, "sites": [["Ti", "4b", 0, 0.5, 0.25], ["Ti", "16k", 0.0711, 0.2015, 0], ["Cr", "4a", 0, 0, 0.25], ["Sb", "8h", 0.1629, 0.6629, 0]]}}, "notes_on_the_results": {"notes": ["The formation energy is relative to ω-Ti (lower in r²SCAN than its usual form), antiferromagnetic bcc Cr and rhombohedral Sb.", "Against the structure on which the magnetic orders were first compared, the lowest one's relaxation strains the crystal by up to 1.5% and shifts atoms by up to 0.06 Å."]}, "run_times": {"relaxation_and_ground_state": ["The learned potential PET-OMat, first guess at the structure, which DFT may not use (16 atoms): 12 s on 4 vCPUs (Intel Xeon).", "r²SCAN single point, 5 runs (16 atoms): from 19 s (160 k-points, light settings) to 56 s (160 k-points, spin-polarised, light settings) on 4 vCPUs (AMD EPYC), summing to 3.1 min.", "r²SCAN single point, 14 runs (spin-polarised): from 13 s (16 atoms, 192 k-points, light settings) to 1.9 min (32 atoms, 96 k-points, light settings) on 16 vCPUs (AMD EPYC), summing to 9.6 min.", "r²SCAN relaxation, 5 runs: from 15 s (16 atoms, 160 k-points, 6 steps) to 79 s (32 atoms, 80 k-points, spin-polarised, 6 steps) on 16 vCPUs (AMD EPYC), summing to 3.9 min.", "r²SCAN single point, 2 runs (16 atoms, spin-polarised, light settings): 2.8 min (160 k-points) and 3.4 min (192 k-points) on 16 vCPUs (AMD EPYC).", "r²SCAN single point with band energies (16 atoms, 320 k-points, bands at 129 k-points, spin-polarised): 65 s on 16 vCPUs (AMD EPYC).", "r²SCAN single point with density of states (16 atoms, 81 k-points, 648-point k-mesh for the density of states, spin-polarised): 29 s on 16 vCPUs (AMD EPYC).", "r²SCAN+SOC single point with density of states (16 atoms, 81 k-points, 648-point k-mesh for the density of states): 1.7 min on 16 vCPUs (AMD EPYC).", "Together these used 6.4 vCPU-hours."]}}